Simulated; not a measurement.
{"formula": "Na5NpO6", "space_group": "C2/m", "property": "elastic stiffness", "method": {"name": "r²SCAN, from the stresses under strains of about 1% with the atoms relaxed, at 0 K", "program": "dft", "known_error": "In our tests of r²SCAN on semiconductors and insulators without moments, the bulk modulus was typically 6% from the measured one (167 crystals), and the shear modulus 4%, mostly too high (57)."}, "notes": ["The constants are the independent ones, in Voigt's notation, with x along a and y in the plane of a and b.", "The first three moduli are a polycrystal's, as Hill's means of Reuss's and Voigt's bounds, and they give the sound speeds and the Debye temperature. The hydrostatic bulk modulus is a single crystal's, in the limit of zero pressure. The minimum conductivity is Cahill's estimate of what vibrations alone would carry in the same solid fully disordered, at high temperature, and isn't the crystal's.", "An elastically stable crystal can still have unstable vibrations.", "The values leave out spin–orbit coupling.", "The remaining notes are on the crystal's structure and ground state.", "Where empty 5f levels set the gap, that in r²SCAN can be far narrower than a hybrid functional's, and we haven't tested it against measurement.", "With spin–orbit coupling a gap in r²SCAN is usually too narrow, so it needn't be nearer the real one than the gap without."], "structure": {"cell": {"a": 5.783, "b": 9.939, "c": 5.712, "beta": 110.32}, "sites": [["Na", "2a", 0, 0, 0], ["Na", "4g", 0, 0.3238, 0], ["Na", "4h", 0, 0.1667, 0.5], ["Np", "2d", 0, 0.5, 0.5], ["O", "4i", 0.2887, 0, 0.712], ["O", "8j", 0.2187, 0.3552, 0.7238]], "relaxed_in": "r²SCAN", "starting_structure": "a measured one from the Crystallography Open Database"}, "values": {"bulk_modulus_GPa": 60.1, "shear_modulus_GPa": 38.8, "young_modulus_GPa": 95.8, "poisson_ratio": 0.23, "elastically_stable": true, "elastic_constants_GPa": {"C11": 113, "C12": 37.8, "C13": 30.0, "C22": 121, "C23": 27.6, "C33": 119, "C44": 30.9, "C55": 39.8, "C66": 40.7, "C15": 11.8, "C25": -1.6, "C35": 4.8, "C46": -2.7}, "density_g_per_cm3": 4.83, "hydrostatic_bulk_modulus_GPa": 59.7, "bulk_modulus_bounds_GPa": [59.7, 60.5], "shear_modulus_bounds_GPa": [38.1, 39.5], "universal_anisotropy_index": 0.19, "bulk_over_shear_modulus": 1.55, "young_moduli_along_x_y_z_GPa": [93.7, 105, 108], "linear_compressibilities_along_x_y_z_per_TPa": [5.85, 5.06, 5.83], "longitudinal_sound_speed_km_per_s": 4.81, "transverse_sound_speed_km_per_s": 2.83, "mean_sound_speed_km_per_s": 3.14, "debye_temperature_K": 399, "minimum_lattice_thermal_conductivity_W_per_m_K": 1.1}, "ground_state": {"method": "r²SCAN", "program": "dft", "energy_above_hull_meV_per_atom": 0, "magnetic_order": "none"}, "run_times": {"this_property": ["r²SCAN relaxation in a fixed cell for the elastic constants, 9 runs (12 atoms, 5×5×5 k-mesh): from 7 s (1 step) to 39 s (5 steps) on 16 vCPUs (AMD EPYC), summing to 3.8 min."]}}